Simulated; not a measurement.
{"formula": "Y2(CO3)3", "space_group": "I2_13", "property": "electronic permittivity and Born charges", "method": {"name": "HSE06 perturbation theory, with the ions held, on the structure from r²SCAN", "program": "dft", "known_error": "In our tests of HSE06 on 19 crystals without moments, the electronic permittivity was typically 2% from the measured one, and at worst 35% too low."}, "notes": ["The indices and the reflectance, at normal incidence, hold well below the gap and above the vibrations, and the polarisability is by Clausius and Mossotti's relation.", "Tensors have x along a and y in the plane of a and b, and a Born tensor is that of the atom at its site's listed position, with a row for each direction of the field. An element's sites are numbered in the structure's order.", "The structure's stability wasn't tested in HSE06.", "The remaining notes are on the crystal's structure and ground state.", "The gap in r²SCAN is typically 20 to 30% too narrow, by our tests."], "structure": {"cell": {"a": 9.12}, "sites": [["Y", "8a", 0.0281, 0.0281, 0.0281], ["C", "12b", 0.3371, 0, 0.25], ["O", "12b", 0.4778, 0, 0.25], ["O", "24c", 0.0032, 0.3723, 0.2694]], "relaxed_in": "r²SCAN", "starting_structure": "a guess, made by putting other elements into another crystal's structure, and relaxing or resizing it with learned potentials"}, "values": {"electronic_permittivity": 2.56, "refractive_index": 1.6, "principal_refractive_indices": [1.601, 1.601, 1.601], "birefringence": 0.0, "reflectance_below_the_gap": 0.053, "electronic_polarisability_Å3_per_formula_unit": 15.5, "electronic_permittivity_tensor": [[2.56, 0, 0], [0, 2.56, 0], [0, 0, 2.56]], "born_charges_e": [{"site": "Y", "mean": 3.79, "tensor": [[3.79, -0.17, -0.24], [-0.24, 3.79, -0.17], [-0.17, -0.24, 3.79]]}, {"site": "C", "mean": 2.18, "tensor": [[2.56, 0, 0], [0, 0.41, -0.31], [0, 0.09, 3.56]]}, {"site": "O1", "mean": -1.46, "tensor": [[-1.91, 0, 0], [0, -0.54, 0.21], [0, 0.1, -1.92]]}, {"site": "O2", "mean": -1.62, "tensor": [[-0.62, 0.25, -0.03], [0.03, -2.47, 0.47], [0.01, 0.51, -1.78]]}]}, "ground_state": {"method": "r²SCAN", "program": "dft", "energy_above_hull_meV_per_atom": 0, "magnetic_order": "none"}, "run_times": {"this_property": ["HSE06 single point (28 atoms, 2×2×2 k-mesh): 10 s on 16 vCPUs (AMD EPYC).", "HSE06 DFPT permittivity and Born charges with their ground state (28 atoms, 2×2×2 k-mesh, further k-points of its own for the field's response): 42 s on 16 vCPUs (AMD EPYC).", "Together these used 14 vCPU-minutes."]}}